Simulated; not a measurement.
{"material": "amorphous Mg₀.₇B₀.₃O₀.₉₉N₀.₁₁ on GaN", "family": "amorphous insulators on GaN and silicon carbide", "design": {"channel": "GaN", "host": "Mg", "guest": "B", "share": 0.3, "nitrogen": 0.1}, "what": "band alignment of amorphous Mg₀.₇B₀.₃O₀.₉₉N₀.₁₁ on GaN(0001)", "method": "The line-up is the mean of 10 stacks in r²SCAN, and the insulator's edges are the median of 6 vibrating cells in dielectric-dependent PBE0. All were quenched with the learned potential PET-MAD. The channel's edges are HSE06's, with spin–orbit coupling. The code is our DFT code, but for the channel's lattice and spin–orbit shift and the permittivity, which are VASP's. The interfaces are abrupt, with no interlayer. A stack has a gap if r²SCAN gives it over 0.3 eV at its one k-point. The others are averaged in, and the barriers are unsound if they are the majority. The optical permittivity is from r²SCAN in VASP.", "check_against_measurements": {"summary": "Barriers for holes were compared with 18 photoemission values from three groups, mostly of simple oxides on GaN. A change of insulator within one group's values was 0.63 eV off, against 1.03 eV for predicting no change, but among the metal oxides alone it was hardly better than predicting no change. Barriers for electrons failed the same check (1.6 eV off, no better than no change), and oxynitrides, the interface's own dipole and the other properties are unchecked.", "properties": {"barrier for holes": {"bar": "missed, with an error in a change of 0.63 eV, where 0.5 was allowed and predicting no change gives 1.03", "least_change_taken_as_resolved": "0.65 eV"}}, "failed": {"barrier for electrons": "an error in a change of 1.63 eV, against a bar of 0.50 and 1.60 for predicting no change"}}, "known_limit": "Against 12 measured cases on GaN and SiC, ten of this method's conduction edges were within about 0.8 eV, as often high as low. MgO's was about 3 eV too low, and that of an oxide of Al and Ti 1.5 eV too high. So a change in the barrier for electrons between insulators was no better than predicting none.", "caveats": ["By our own rule, a cell is partly crystallised if its cations' strongest Bragg peak is over half a perfect crystal's. Glassy ones have 0.15 to 0.4 of it, and some lie between.", "The hybrid's gaps of these glasses can miss those of real films by about 2 eV either way. Silica's is 9.9 eV against a measured 8.9 (Afanas'ev and Stesmans, 2000), and MgO's barriers on GaN are 2.3 eV for holes and 0.1 for electrons, against a measured 1.2 and 2.8 (Supardan and colleagues, 2019)."], "why_null": "On GaN, this method put the conduction edge about 3 eV too low for MgO, and 1.5 eV too high for an oxide of Al and Ti, so it gives no barrier for electrons for insulators like those.", "against_photoemission": "This very pair wasn't compared. In the check's MgO on GaN, the insulator's conduction edge over the channel's valence edge is 2.91 eV below one group's measured value, and the barrier for holes is 1.12 eV above one group's measured value. Nitrogen moves the valence edge, and this design may miss by another amount.", "percent_of_stacks_with_a_gap": 100.0, "channel_gap_ev": 3.154, "values": {"electron_barrier_ev": null, "hole_barrier_ev": 1.508, "insulator_gap_ev": 6.228, "density_g_cm3": 2.591, "optical_permittivity": 2.678}, "standard_errors_of_sampling": {"electron_barrier_ev": null, "hole_barrier_ev": 0.215, "insulator_gap_ev": 0.137, "density_g_cm3": 0.031, "optical_permittivity": 0.024}, "partly_crystallised_but_counted_with_the_rest": {"stacks": "0 of 10", "cells_of_the_glass": "0 of 6"}, "definitions": "The barrier for holes is the channel's valence edge less the insulator's, and that for electrons is the insulator's conduction edge less the channel's. By our own rule, the glass's valence edge passes over one filled level for every 20 anions, which in oxides usually puts it 0.2 to 0.7 eV under the highest, and with nitrogen can put it further. Its conduction edge passes over up to as many empty levels that are spread over fewer than ten atoms.", "run_times": ["r²SCAN and HSE06 on the channel's crystal in our DFT code (4 atoms): 11 s on 16 vCPUs (Intel Xeon).", "melt, quench and vibrations of the glass with PET-MAD, 6 runs (134 atoms): 1,848 to 1,910 s each on 4 vCPUs (AMD EPYC).", "r²SCAN relaxation of the glass in our DFT code, 6 runs (134 atoms): 339 to 821 s each on 16 vCPUs (Intel Xeon).", "levels of the glass in our DFT code, once with HSE06 and twice with dielectric-dependent PBE0, 6 runs (134 atoms): 324 to 904 s each on 16 vCPUs (AMD EPYC, Intel Xeon).", "melt and quench of the insulator on the channel with PET-MAD, 10 runs (317 atoms): 910 to 1,846 s each on 16 vCPUs (AMD EPYC, Intel Xeon).", "r²SCAN relaxation of the stack in our DFT code, 10 runs (407 atoms): 368 to 1,564 s each on 16 vCPUs (Intel Xeon)."]}